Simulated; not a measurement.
{"formula": "CsCoO2", "space_group": "Cmce", "property": "phonon spectrum", "method": {"name": "harmonic phonons by finite displacements in r²SCAN+U", "program": "Our DFT code for the forces and phonopy 4.13 for the interpolation, with our own scripts for the force constants and sums", "known_error": "In our tests of r²SCAN, 11 of 136 crystals with a measured structure had an imaginary mode, and in 7 crystals whose lowest mode was at 20i to 73i cm⁻¹, VASP's lay within 9 cm⁻¹ of it."}, "notes": ["The force constants are from frozen waves at 8 distinct wavevectors, on a superlattice that is at least 12 Å across.", "Its magnetic state has less symmetry than its space group, as has any distortion that comes with it, which can split modes, and where it makes two kinds of one named point, the softer is listed.", "The LO–TO splitting is from Born charges and ε∞ found by perturbation theory in our DFT code with PBEsol+U, on the crystal as relaxed in PBEsol+U, with a U of 3.32 eV on Co, so the longitudinal modes and the highest frequency are less sure than the rest.", "The zone's boundary is listed only where a wave doubles the cell.", "The dispersion's lines are in the reciprocal axes of the conventional cell, and run from Γ up to the wave that doubles the primitive cell. A point with * is interpolated, which is least sure for the lowest branches, and can make a real mode imaginary. At ζ = 0 the longitudinal modes have their shift for that direction. The moments make some equivalent directions unlike. Each line is only one of those, and its indices don't say which.", "A negative frequency is an imaginary one.", "Wavevectors q are in the reciprocal axes of the conventional cell. After ≡ comes the shortest equivalent one.", "The remaining notes are on the crystal's structure and ground state.", "In our tests on oxides, the gap in r²SCAN with a U missed measured ones by 0.5 eV on average, and was about as often too wide as too narrow.", "r²SCAN+U can choose the wrong magnetic order, or give one to a crystal that really has none."], "caution": "Some of these results are doubtful; see the notes after them.", "structure": {"cell": {"a": 6.128, "b": 12.189, "c": 8.286}, "sites": [["Cs", "8f", 0, 0.1635, 0.073], ["Co", "8f", 0, 0.0485, 0.6481], ["O", "8e", 0.25, 0.4156, 0.25], ["O", "8f", 0, 0.099, 0.4306]], "relaxed_in": "r²SCAN+U (U = 2.3 eV on Co)", "starting_structure": "a calculated one from the Materials Project"}, "values": {"has_imaginary_modes": true, "most_imaginary_frequency_cm-1": -52, "most_imaginary_at": "q = (1, 0, 1/2) ≡ (0, 1, 1/2)", "highest_frequency_cm-1": 804, "optical_frequencies_at_gamma_cm-1": [-31, -23, 35, 51, 57, 60, 60, 72, 73, 73, 75, 75, 78, 82, 84, 97, 104, 110, 114, 131, 155, 168, 189, 210, 235, 244, 247, 279, 295, 317, 362, 391, 397, 439, 468, 470, 505, 508, 529, 552, 573, 667, 695, 762, 801], "frequencies_at_zone_boundary_cm-1": {"q = (1, 0, 1/2) ≡ (0, 1, 1/2)": [-52, -52, 45, 45, 50, 50, 57, 57, 60, 60, 62, 62, 73, 73, 77, 77, 80, 80, 91, 91, 126, 126, 159, 159, 168, 168, 217, 217, 264, 264, 265, 265, 345, 345, 394, 394, 467, 467, 497, 497, 526, 526, 569, 569, 682, 682, 790, 790], "q = (1, 0, 0) ≡ (0, 1, 0)": [-48, -42, 22, 35, 53, 54, 59, 59, 61, 62, 67, 70, 71, 72, 79, 82, 86, 86, 95, 104, 112, 115, 133, 158, 165, 189, 202, 240, 244, 244, 279, 295, 320, 365, 392, 397, 444, 465, 473, 507, 522, 544, 550, 576, 667, 695, 763, 801], "q = (0, 0, 1/2)": [-48, -48, 30, 30, 33, 33, 56, 56, 62, 62, 66, 66, 70, 70, 76, 76, 83, 83, 90, 90, 128, 128, 162, 162, 169, 169, 212, 212, 265, 265, 272, 272, 344, 344, 394, 394, 469, 469, 498, 498, 537, 537, 564, 564, 682, 682, 797, 797], "q = (1/2, 1/2, 0)": [-11, -11, 49, 49, 51, 51, 53, 53, 68, 68, 71, 71, 77, 77, 90, 90, 97, 97, 121, 121, 155, 155, 171, 171, 184, 184, 210, 210, 235, 235, 290, 290, 346, 346, 378, 378, 463, 463, 469, 469, 512, 512, 556, 556, 746, 746, 791, 791], "q = (1/2, 1/2, 1/2)": [44, 44, 47, 47, 53, 53, 59, 59, 65, 65, 71, 71, 77, 77, 92, 92, 94, 94, 108, 108, 161, 161, 170, 170, 189, 189, 215, 215, 233, 233, 277, 277, 357, 357, 368, 368, 464, 464, 468, 468, 513, 513, 557, 557, 740, 740, 792, 792]}, "dispersion_cm-1": {"(ζ, 0, 0)": {"ζ = 0": [-31, -23, 0, 0, 0, 35, 51, 57, 60, 60, 72, 73, 75, 75, 78, 82, 84, 85, 97, 105, 110, 114, 131, 155, 168, 189, 210, 235, 244, 247, 295, 295, 317, 362, 391, 397, 439, 468, 470, 505, 508, 529, 552, 573, 695, 754, 762, 801], "ζ = 1/2*": [-40, 24, 48, 49, 50, 54, 60, 62, 65, 67, 70, 71, 72, 75, 91, 92, 97, 99, 120, 122, 154, 156, 171, 172, 181, 186, 208, 212, 234, 236, 285, 294, 346, 348, 372, 383, 461, 466, 466, 471, 507, 517, 555, 557, 746, 747, 788, 794], "ζ = 1": [-48, -42, 22, 35, 53, 54, 59, 59, 61, 62, 67, 70, 71, 72, 79, 82, 86, 86, 95, 104, 112, 115, 133, 158, 165, 189, 202, 240, 244, 244, 279, 295, 320, 365, 392, 397, 444, 465, 473, 507, 522, 544, 550, 576, 667, 695, 763, 801]}, "(0, ζ, 0)": {"ζ = 0": [-31, -23, 0, 0, 0, 35, 51, 57, 60, 60, 72, 73, 73, 75, 75, 78, 84, 97, 104, 110, 114, 114, 131, 155, 168, 189, 210, 235, 244, 247, 279, 295, 323, 362, 391, 397, 439, 468, 470, 508, 529, 541, 552, 573, 667, 695, 762, 801], "ζ = 1/2*": [-42, -35, 15, 25, 41, 50, 53, 55, 58, 60, 69, 69, 70, 74, 74, 80, 85, 96, 104, 106, 111, 114, 132, 156, 166, 189, 206, 238, 244, 246, 279, 295, 321, 364, 392, 397, 441, 467, 470, 508, 526, 543, 551, 575, 667, 695, 763, 801], "ζ = 1": [-48, -42, 22, 35, 53, 54, 59, 59, 61, 62, 67, 70, 71, 72, 79, 82, 86, 86, 95, 104, 112, 115, 133, 158, 165, 189, 202, 240, 244, 244, 279, 295, 320, 365, 392, 397, 444, 465, 473, 507, 522, 544, 550, 576, 667, 695, 763, 801]}, "(0, 0, ζ)": {"ζ = 0": [-31, -23, 0, 0, 0, 35, 52, 57, 60, 60, 72, 73, 73, 75, 75, 78, 82, 93, 97, 104, 110, 114, 131, 155, 168, 189, 210, 235, 247, 252, 279, 295, 317, 362, 391, 397, 468, 470, 494, 505, 529, 537, 552, 573, 667, 695, 780, 801], "ζ = 1/4*": [-47, -32, 13, 29, 32, 36, 46, 56, 58, 63, 68, 71, 71, 74, 76, 78, 81, 87, 93, 93, 119, 133, 141, 144, 182, 182, 203, 228, 253, 259, 276, 286, 327, 357, 392, 396, 468, 470, 495, 503, 532, 538, 556, 571, 671, 691, 786, 801], "ζ = 3/8*": [-50, -41, 22, 32, 32, 39, 51, 56, 57, 65, 66, 69, 70, 71, 76, 77, 82, 84, 91, 91, 123, 134, 148, 156, 173, 180, 204, 220, 259, 265, 271, 279, 335, 351, 393, 395, 469, 469, 496, 500, 535, 538, 560, 568, 676, 687, 792, 800], "ζ = 1/2": [-48, -48, 30, 30, 33, 33, 56, 56, 62, 62, 66, 66, 70, 70, 76, 76, 83, 83, 90, 90, 128, 128, 162, 162, 169, 169, 212, 212, 265, 265, 272, 272, 344, 344, 394, 394, 469, 469, 498, 498, 537, 537, 564, 564, 682, 682, 797, 797]}}, "density_of_states": {"bin_width_cm-1": 50, "percent_of_modes": [7, 29, 8, 8, 6, 6, 2, 6, 0, 7, 5, 4, 0, 1, 3, 3, 1], "percent_imaginary": 2.6}, "mean_frequency_cm-1": null, "zero_point_energy_meV_per_atom": null, "vibrational_entropy_J_per_K_mol_atoms": null, "isochoric_heat_capacity_J_per_K_mol_atoms": null}, "ground_state": {"method": "r²SCAN+U", "program": "our DFT code", "energy_above_hull_meV_per_atom": 0, "magnetic_order": "antiferromagnetic"}, "notes_on_the_results": {"notes": ["There are imaginary modes at 6 of the 8 wavevectors that were calculated. The lowest calculated mode is 52i cm⁻¹ at q = (1, 0, 1/2) ≡ (0, 1, 1/2). It has 80% of its kinetic energy on O and 18% on Cs, and moves the atoms mostly along a. O moves furthest. So the crystal would distort at 0 K, unless zero-point motion prevents it. Heat can make such a structure stable, which harmonic phonons can't show.", "The optical frequencies at Γ are without the shift of the longitudinal modes, which takes none above the highest.", "The sums over the modes don't count as values, since they need every mode to be real. With every imaginary mode, which is 2.6% of all, taken as a real one of the same size, the sums over the zone give a mean frequency of 256 cm⁻¹, a zero-point energy of 47.7 meV per atom, and at 298 K an entropy of 32.6 and a heat capacity of 21.0 J/(K·mol of atoms). The lowest gap in the spectrum runs from 300 to 317 cm⁻¹.", "The forces are those of its calculated antiferromagnetic order at 0 K."]}, "run_times": {"this_property": ["Our DFT code, r²SCAN+U single point, 111 runs (spin-polarised): from 27 s (16 atoms, 96 k-points) to 2.2 min (32 atoms, 48 k-points) on 16 vCPUs (AMD EPYC), summing to 2.6 h.", "Our DFT code, PBEsol+U single point, 4 runs (16 atoms, spin-polarised): from 8 s (20 k-points, light settings) to 24 s (32 k-points) on 4 vCPUs (AMD EPYC), summing to 62 s.", "Our DFT code, PBEsol+U search for the lowest filling of the orbitals, 2 runs (16 atoms, 12 k-points, spin-polarised, light settings): 15 to 28 s each on 4 vCPUs (AMD EPYC).", "Our DFT code, PBEsol+U relaxation, 2 runs (16 atoms, spin-polarised): 24 s (32 k-points, 7 steps) and 29 s (144 k-points, 2 steps) on 16 vCPUs (AMD EPYC).", "Our DFT code, PBEsol+U single point with band energies, 3 runs (16 atoms, 144 k-points, spin-polarised): from 22 s (bands at 42 k-points) to 33 s (bands at 158 k-points) on 16 vCPUs (AMD EPYC), summing to 88 s.", "Our DFT code, PBEsol+U DFPT permittivity and Born charges with their ground state (16 atoms, 90 k-points, further k-points of its own for the field's response, spin-polarised): 5.0 min on 16 vCPUs (AMD EPYC).", "phonopy, phonon spectrum and thermal properties from given force constants (16 atoms): 5 s on 4 vCPUs (AMD EPYC).", "phonopy, phonon density of states from given force constants (16 atoms): 2 s on 4 vCPUs (AMD EPYC).", "phonopy, phonon dispersion from given force constants (16 atoms): 1 s on 4 vCPUs (AMD EPYC).", "Together these used 43 vCPU-hours."]}}